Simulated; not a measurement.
{"formula": "YSn", "space_group": "Cmcm", "property": "Bader charges", "method": {"name": "r²SCAN, with Bader's analysis of the density", "program": "our DFT code", "known_error": "In our tests on over 100 crystals, our DFT code's and VASP's mean charges of an element differed by 0.01 e in the median, and by about 0.3 e at most, in perchlorates, where our DFT code's match a calculation with all the electrons."}, "notes": ["A Bader charge is not an oxidation state: in a salt it's usually smaller, and in an alloy it also counts how the atoms share the space.", "Our own script averages the atoms' charges, and gives any maximum of the density on a bond between two like atoms of a non-metal or metalloid to those atoms.", "Electrons between the atoms, as in an electride, count as an atom's unless the density has a maximum there.", "The values leave out spin–orbit coupling."], "caution": "The crystal's structure or ground state is in some doubt; see the notes after the results.", "values": {"mean_charges_e": {"Y": 1.51, "Sn": -1.51}, "mean_basin_volumes_Å3": {"Y": 18.7, "Sn": 36.6}}, "structure": {"cell": {"a": 4.557, "b": 13.9, "c": 6.985}, "sites": [["Y", "4c", 0, 0.0432, 0.25], ["Y", "4c", 0, 0.7783, 0.25], ["Sn", "8f", 0, 0.3927, 0.0375]], "relaxed_in": "r²SCAN", "starting_structure": "a calculated one from the Alexandria database"}, "ground_state": {"method": "r²SCAN", "program": "our DFT code", "energy_above_hull_meV_per_atom": 33, "magnetic_order": "ferromagnetic", "kind_of_order_is_decided_in_this_method": false}, "notes_on_the_results": {"notes": ["The remaining notes are on the crystal's structure and ground state.", "The crystal lies 33 meV per atom above another structure of this formula, one built by analogy in space group Cmcm too but with its atoms arranged differently.", "DFT often gives a metal weak moments that the real one lacks, so this one's may not be real."]}, "run_times": {"this_property": ["Our DFT code, r²SCAN single point with Bader charges (8 atoms, 432 k-points, spin-polarised): 16 s on 16 vCPUs (AMD EPYC)."]}}